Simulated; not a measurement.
{"formula": "Hf4Co3Ir", "space_group": "R-3m", "property": "Mössbauer parameters", "of": {"nucleus": "193Ir"}, "method": {"name": "r²SCAN", "program": "dft", "known_error": "These runs use the DFT code's usual PAW data, as the ground state did."}, "notes": ["The hyperfine field rests on the calculated magnetic order, leaves out its orbital and dipolar parts, which can be as large, and isn't given as a value. It has hardly been tested at this nucleus, and may be several times off.", "Spin–orbit coupling is left out, which can move the gradients at and beside Hf and Ir. In our tests it moved some heavy elements' by next to nothing, and Bi's in Bi₂Se₃ by over half.", "The gradients are those of the magnetic state, whose order, uneven filling of the orbitals or slight distortion can give a site a gradient or an asymmetry that the structure's symmetry forbids.", "The remaining notes are on the crystal's structure and ground state.", "r²SCAN can give a metal moments that are too large, or that the real one lacks, and can choose the wrong order."], "structure": {"cell": {"a": 4.523, "c": 22.192}, "sites": [["Hf", "6c", 0, 0, 0.1231], ["Hf", "6c", 0, 0, 0.373], ["Co", "3a", 0, 0, 0], ["Co", "6c", 0, 0, 0.2503], ["Ir", "3b", 0, 0, 0.5]], "relaxed_in": "r²SCAN", "starting_structure": "a calculated one from the Alexandria database"}, "values": {"sites": {"Ir": {"isomer_shift_mm_per_s": 2.03, "quadrupole_splitting_mm_per_s": -0.32, "Vzz_1e21_V_per_m2": -2.1, "asymmetry": 0, "Vzz_axis": "along c (towards a neighbouring Hf)", "contact_hyperfine_field_T": null}}}, "ground_state": {"method": "r²SCAN", "program": "dft", "energy_above_hull_meV_per_atom": 0, "magnetic_order": "ferromagnetic"}, "notes_on_the_results": {"notes": ["The parameters are for atoms at rest. Velocities are for the γ ray of 73 keV. The splitting has the sign of eQVzz, for the ground level's tabulated quadrupole moment Q of +751 mb (Stone, IAEA, INDC(NDS)-0833, 2021).", "At Ir the calculation gives a contact hyperfine field of +118.7 T, counted as positive along the crystal's net spin moment.", "By Löwdin's projections in the DFT code, Ir's d orbitals hold 7.92 electrons, and dxy + dx²−y² − (dxz + dyz)/2 − dz² is −0.01, with z along the axis of Vzz. These counts move charge from anions to cations, so they compare only between sites with like neighbours, and to about 0.03 electron. A positive imbalance makes Vzz more positive, but uneven p orbitals, which aren't counted, often outweigh it.", "The isomer shift is against Ir metal, from the density at the nucleus by a straight line that is fitted to the measured shifts of 7 sites. So few sites make the known error itself unsure, and five of them are complex ions, which we calculated in salts of our own choice."]}, "run_times": {"this_property": ["r²SCAN single point with electric field gradients (8 atoms, 2,916 k-points, spin-polarised): 77 s on 16 vCPUs (Intel Xeon).", "r²SCAN single point with electric field gradients on a coarser k-mesh as a check (8 atoms, 1,372 k-points, spin-polarised): 2.5 min on 16 vCPUs (Intel Xeon).", "r²SCAN single point (8 atoms, 864 k-points, spin-polarised): 42 s on 16 vCPUs (AMD EPYC).", "Together these used 71 vCPU-minutes."]}}